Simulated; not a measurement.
{"fragment": "SiH4", "formula": "SiH4", "face": "CoSi(100)", "about": "Part of a network of reactions for the thermal atomic layer deposition of CoSi on itself. The slab was cut from the crystal at rev-vdW-DF2's lattice (a = 4.419 Å), and is 7.5 Å thick, with its lowest 50% of atoms held and Co and Si outermost. In rev-vdW-DF2 it had the lowest surface energy, by only 1 to 3%, of 29 endings of 6 low-index faces that aren't polar, each in its smallest cell, at chemical potentials midway between those of the film's equilibria with its two neighbouring solids. In rev-vdW-DF2's tests of this slab with Cl, CO and an adatom, a finer k-mesh than the energies' moved an energy of adsorption by up to 0.008 eV (0.5%), a wider cell (where the site was the same) by 0.005 eV (0.3%), and more held layers by 0.01 eV (0.7%), where the percentages are of those energies' mean size. The clean slab has no moment in rev-vdW-DF2, but r²SCAN+rVV10 has a magnetic state that is 20 meV an atom lower, which isn't used.", "method": "Plane-wave PAW DFT. rev-vdW-DF2 made the structures and vibrations, from starts that learned potentials proposed, and r²SCAN+rVV10, optB88-vdW and RPBE are single points on those structures. optB88-vdW is close kin to rev-vdW-DF2, so their agreement shows little, and RPBE has no dispersion, so it binds large fragments too weakly. A star marks what is adsorbed. Each fragment is alone in its cell on a clean face, where a film that grows is crowded and rough. Energies are electronic, with no zero-point energy unless they say so. The slab is Co48Si48, with its lowest 48 atoms held, in a cell of 1.17 nm² by 25 Å, with a dipole correction. Its k-mesh is 2×2 shifted for structures and 3×3 for energies, which are extrapolated from a Gaussian smearing of 0.2 eV. Each energy had a search for lower electronic states. rev-vdW-DF2's also tested for a magnet, and the other methods have spin only where it found one. Free molecules and solids were relaxed in rev-vdW-DF2 too, in cells and meshes of their own, and each method has one cutoff for them and the slab. Atoms count as bonded within 1.22 times the sum of their covalent radii plus 0.1 Å, and hollows of different stacking aren't told apart. Wavenumbers are with the slab held still, so by the reduced mass the stretch of a bond to one of its atoms is too low, by up to about half where that atom is much the lighter.", "search": "The learned potential PET-MAD relaxed 32 starts, which were made by bringing the free molecule down onto the face, and as that could put its centre on the slab, 24 more that were docked. It then tried 16 changes to the lowest. Another learned potential relaxed 96 more starts. DFT relaxed 5 of the proposed structures.", "known_errors": ["Against 9 binding energies of H, O and small molecules on Ru, Rh and Ir, derived from measurements, the mean absolute error was 0.33 eV (29% of the mean size) in rev-vdW-DF2, 0.49 (43%) in r²SCAN+rVV10, 0.33 (29%) in optB88-vdW and 0.29 (25%) in RPBE. In rev-vdW-DF2, all of them were too strong. RPBE's error is mostly that of NH₃ and two alkanes, which it binds too weakly or not at all. In rev-vdW-DF2, 7 differences between them of over 0.2 eV (0.61 on average) were 25% off, and 100% had the right sign. So rev-vdW-DF2 missed our pass mark (0.2 eV and 25%, with differences under 50% off and 85% right in sign). Trends between faces are barely tested. No measured case had a halogen, a precursor or a large ligand, or was on Mo or a compound.", "A random 75 early fragments were searched again, about three times as hard and from another seed. In rev-vdW-DF2 that found a state over 0.1 eV lower (3% of a mean formation energy) in 6 of them, by at most 0.8 eV. The larger ones among them had had about 50 to 65 starts on PET-MAD, where later ones have 112."], "first_starts_that_became_something_else_on_PET-MAD": {"SiH3* + H*": 7}, "adsorption_energy_eV": {"reaction": "SiH4(g) → SiH4*", "rev-vdW-DF2": -1.07, "r²SCAN+rVV10": -1.32, "optB88-vdW": -0.95, "RPBE": -0.51, "range": "0.81 eV, 84% of their mean size (0.37 eV without RPBE)", "signs": "agree"}, "desorption": {"about": "Whole, by detailed balance with an ideal gas, assuming that every collision sticks with no barrier, on 15 sites a nm². It may react sooner. The adsorbate's atoms vibrate harmonically on a rigid slab, with imaginary modes and those under 50 cm⁻¹ raised to that, which understates the entropy of what is loosely bound.", "°C": [200, 300, 400], "rev-vdW-DF2_zero_point_change_on_adsorbing_eV": 0.02, "free_energy_of_adsorption_at_10_Pa_eV": {"rev-vdW-DF2": [0.06, 0.29, 0.52], "r²SCAN+rVV10": [-0.19, 0.04, 0.27], "optB88-vdW": [0.18, 0.41, 0.64], "RPBE": [0.61, 0.85, 1.08]}, "log10_rate_constant_per_s": {"rev-vdW-DF2": [4.8, 6.7, 8.0], "r²SCAN+rVV10": [2.1, 4.5, 6.1], "optB88-vdW": [6.0, 7.7, 8.9], "RPBE": [10.7, 11.6, 12.1], "range": [8.6, 7.1, 6.0], "range_without_RPBE": [3.9, 3.2, 2.8]}}, "in_rev-vdW-DF2": {"bonded": "Si to 1 Co and 1 Si; H to 1 Co; H to 1 Si", "bonds_to_the_slab_Å": {"Si1–Co(s)": [2.22], "Si1–Si(s)": [2.54], "H3–Co(s)": [1.53], "H5–Si(s)": [1.77]}, "own_bonds_Å": {"Si1–H2": 1.5, "Si1–H3": 1.79, "Si1–H4": 1.49, "Si1–H5": 1.64}, "bader_charge_e": -0.16, "bader_charges_e": {"Si1": 2.1, "H2": -0.64, "H3": -0.31, "H4": -0.64, "H5": -0.68}, "work_function_eV": {"clean": 4.79, "with_it": 4.61}, "d_band_centre_of_the_bonded_atoms_when_clean_eV": -1.05, "largest_move_of_a_slab_atom_Å": 0.16, "wavenumbers_cm-1": "81 187 280 305 393 557 567 792 881 902 1136 1428 1778 2125 2142", "poses_and_their_eV_above_it_on_the_structures_mesh": [["Si to 1 Co and 1 Si; H to 1 Co; H to 1 Si", 0.0], ["Si to 1 Co; H to 1 Co", 0.0], ["Si to 1 Co and 1 Si; H to 1 Si; H to 1 Co", 0.02]], "structure_Å": "Si1 0.00 0.00 2.06; H2 -0.36 -1.15 2.95; H3 1.62 -0.41 1.42; H4 0.40 1.19 2.88; H5 -1.53 0.51 1.76; Si(s) -1.32 0.68 0.01; Co(s) 0.90 -0.38 0.07"}, "run_times": ["a search for a fragment's poses with the learned potential PET-MAD (101 atoms): 378 s on 16 vCPUs (AMD EPYC).", "relaxations with a learned potential, and not DFT (101 atoms): 17 s on one shared H100.", "rev-vdW-DF2 relaxation of a slab, 6 runs (96 to 101 atoms): 26 to 222 s each on 16 vCPUs (AMD EPYC).", "rev-vdW-DF2 single point on a slab, with a search for lower electronic states, 4 runs (96 to 101 atoms): 18 to 687 s each on 16 vCPUs (AMD EPYC).", "r²SCAN+rVV10 single point on a slab, with a search for lower electronic states, 2 runs (96 to 101 atoms): 173 to 196 s each on 16 vCPUs (AMD EPYC).", "optB88-vdW single point on a slab, with a search for lower electronic states, 2 runs (96 to 101 atoms): 42 to 76 s each on 16 vCPUs (AMD EPYC).", "RPBE single point on a slab, with a search for lower electronic states, 2 runs (96 to 101 atoms): 36 to 56 s each on 16 vCPUs (AMD EPYC).", "rev-vdW-DF2 force constants of an adsorbate by finite differences in the DFT code (101 atoms): 946 s on 16 vCPUs (Intel Xeon)."]}